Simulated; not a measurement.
{"formula": "Na3VB6O13", "space_group": "P2_12_12_1", "property": "an insulator's quasiparticle gap, as photoemission measures it", "method": {"name": "G₀W₀, starting from the crystal as relaxed in r²SCAN", "program": "dft", "settings": {"start": "HSE06"}, "as_run": ["G₀W₀ from HSE06, by the DFT code, on the structure that r²SCAN relaxed in the DFT code, with the screening's full dependence on frequency and without spin–orbit coupling or phonons."], "by_quantity": ["band gap, least direct gap: G₀W₀ from HSE06"], "in_general": "One step of many-body perturbation theory corrects a starting functional's band edges for screened exchange and correlation. Excitons, phonons and spin–orbit coupling, which usually lower absorption edges, are left out. Started from r²SCAN it averaged 0.1 eV above 24 simple solids' measured gaps, and started from HSE06 0.3, scattering by 0.2. Those tests extrapolated the basis, where this calculation takes the DFT code's correction for it, and their errors needn't hold where compact d or f levels form a band edge. The DFT code calculates the quasiparticle levels. Our own scripts extrapolate them in k-points, apply the DFT code's correction for the incomplete basis, interpolate the corrections onto the crystal's denser bands, and for heavy atoms may estimate spin–orbit coupling from its effect in r²SCAN."}, "notes": ["G₀W₀ from HSE06, by the DFT code, on the structure that r²SCAN relaxed in the DFT code, with the screening's full dependence on frequency and without spin–orbit coupling or phonons."], "caution": "Some of these results are doubtful; see the notes after them.", "values": {"band_gap_by_G₀W₀_from_HSE06_in_eV": 6.8, "least_direct_gap_by_G₀W₀_from_HSE06_in_eV": 6.8, "excess_of_the_least_direct_gap_over_the_band_gap_by_G₀W₀_from_HSE06_in_eV": 0}, "structure": {"cell": {"a": 7.657, "b": 10.181, "c": 12.463}, "sites": [["Na", "4a", 0.1306, 0.0046, 0.0196], ["Na", "4a", 0.2326, 0.291, 0.2638], ["Na", "4a", 0.243, 0.7261, 0.2621], ["V", "4a", 0.0502, 0.989, 0.7466], ["B", "4a", 0.0327, 0.6299, 0.0778], ["B", "4a", 0.033, 0.3707, 0.0767], ["B", "4a", 0.094, 0.0014, 0.2741], ["B", "4a", 0.1972, 0.2739, 0.5056], ["B", "4a", 0.1997, 0.7261, 0.5047], ["B", "4a", 0.2258, 0.5015, 0.9424], ["O", "4a", 0.0259, 0.8439, 0.8027], ["O", "4a", 0.0293, 0.1174, 0.3111], ["O", "4a", 0.0436, 0.0992, 0.8432], ["O", "4a", 0.0353, 0.8846, 0.3138], ["O", "4a", 0.1066, 0.8395, 0.497], ["O", "4a", 0.1117, 0.5003, 0.0414], ["O", "4a", 0.1138, 0.1574, 0.4916], ["O", "4a", 0.122, 0.5169, 0.8442], ["O", "4a", 0.1561, 0.3856, 0.4484], ["O", "4a", 0.1663, 0.7285, 0.0761], ["O", "4a", 0.1696, 0.2737, 0.0794], ["O", "4a", 0.1746, 0.6207, 0.4372], ["O", "4a", 0.2243, 0.0013, 0.1978]], "relaxed_in": "r²SCAN", "starting_structure": "a measured one from the Crystallography Open Database"}, "notes_on_the_results": {"notes": ["Band gap by G₀W₀: 6.80 eV, direct, at Γ. Other k-points, in another valley or along a flat band, lie so near an edge in energy that whether the gap is direct is too close to tell. Taken at face value, the valence band is 0.02 eV lower at a point near k = (0.3, 0, 0.17) than at Γ, and the conduction band is about as high at the zone-boundary point k = (0, 0, 0.5) as at Γ. Here k is in the reciprocal axes of the conventional cell.", "In HSE06, G₀W₀'s two edge states lie 5.17 eV apart. With bare exact exchange in place of HSE06's exchange and correlation they would lie 16.1 eV apart, so screening takes back 9.3 eV. The quasiparticles' weights Z are 0.80 at the top and 0.79 at the bottom.", "Convergence: 8 k-points, with the screening and the empty bands cut off at 100 eV, give an unconverged 7.11 eV between the final edge states. Extrapolating the mesh, from 4 and 8 points, changes that by −0.01 eV. The DFT code's own correction for the incomplete basis, taken from two further runs on that finer mesh, one without it and one with it and with the program's own choice of bands and screening cutoff, changes those states' separation by −0.31 eV. The numerical error is about ±0.25 eV, mostly from the basis. That error's share from the basis isn't measured for this crystal, but is taken as 40% of the correction, and at least 0.25 eV.", "The compact d levels of V converge very slowly with the basis in GW, so where they form a band edge, the gap rests on the DFT code's correction for that basis, and may be off by a few tenths of an eV. But its accuracy isn't established for V, where the error may be larger."], "on_the_method": {"caveats": ["The compact d levels of V converge very slowly with the basis in GW, so where they form a band edge, the gap rests on the DFT code's correction for that basis, and may be off by a few tenths of an eV. But its accuracy isn't established for V, where the error may be larger.", "The numerical error is about ±0.25 eV, mostly from the basis. That error's share from the basis isn't measured for this crystal, but is taken as 40% of the correction, and at least 0.25 eV."], "uncertainty_of_the_calculation": {"band gap": "0.25 eV"}}}, "run_times": {"this_calculation": ["G₀W₀@HSE06 quasiparticle energies with their ground state, 2 runs (92 atoms, 2,478 bands, 100 eV screening cutoff): 2.9 min (4 k-points) and 11 min (8 k-points) on 60 vCPUs.", "G₀W₀@HSE06 quasiparticle energies without the basis correction, with their ground state (92 atoms, 8 k-points, 2,478 bands, 100 eV screening cutoff): 13 min on 60 vCPUs (Intel Xeon).", "G₀W₀@HSE06 quasiparticle energies with the basis correction, with their ground state (92 atoms, 8 k-points, 1,518 bands, 101 eV screening cutoff): 17 min on 60 vCPUs (Intel Xeon).", "r²SCAN single point with band energies (92 atoms, 12 k-points, bands at 2 k-points): 89 s on 16 vCPUs (Intel Xeon).", "Together these used 44 vCPU-hours."]}}